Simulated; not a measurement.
{"formula": "CuGaTe2", "space_group": "I-42d", "property": "effective masses", "method": {"name": "r²SCAN+rVV10 without spin–orbit coupling or phonons, as the bare bands' conductivity masses, averaged over each edge's carriers at 300 K", "program": "The DFT code and BoltzTraP2 26.3.1", "known_error": "In our tests against HSE06 with spin–orbit coupling, r²SCAN's mean masses were 8% off for the electrons of 12 semiconductors and 13% off for the holes of nine, which were mostly too light."}, "notes": ["A carrier's mass is the harmonic mean over directions.", "The distance to the next band is the least at one k-point, among the states within 0.1 eV of the edge.", "Spin–orbit coupling on its heavy atoms can change the masses markedly.", "The remaining notes are on the crystal's structure and ground state.", "r²SCAN+rVV10 puts Cu's and Ag's filled d levels too high, so such a compound's gap is typically 0.6 to 1.1 eV too narrow, and can close.", "With spin–orbit coupling a gap in r²SCAN+rVV10 is usually too narrow, so it needn't be nearer the real one than the gap without."], "caution": "The crystal's structure or ground state is in some doubt; see the notes after the results.", "values": {"electron_mass_mₑ": 0.097, "electron_masses_by_direction_mₑ": {"in the ab plane": 0.096, "along c": 0.098}, "electron_density_of_states_mass_mₑ": 0.088, "effective_density_of_conduction_states_at_300_K_per_cm3": 6.6e+17, "conduction_bottom_at": "Γ", "distance_to_the_next_conduction_band_eV": 0.61, "hole_mass_mₑ": 0.43, "hole_masses_by_direction_mₑ": {"in the ab plane": 0.43, "along c": 0.42}, "hole_density_of_states_mass_mₑ": 0.73, "effective_density_of_valence_states_at_300_K_per_cm3": 1.6e+19, "valence_top_at": "Γ", "distance_to_the_next_valence_band_eV": 0.0}, "structure": {"cell": {"a": 6.002, "c": 11.954}, "sites": [["Cu", "4a", 0, 0, 0], ["Ga", "4b", 0, 0, 0.5], ["Te", "8d", 0.2382, 0.25, 0.125]], "relaxed_in": "r²SCAN+rVV10", "starting_structure": "a calculated one from the Materials Project"}, "measured": ["The measured hole mass is 0.65 mₑ, a density-of-states mass, at room temperature, from Seebeck and Hall measurements, on doped samples (Shen et al., 2016)."], "ground_state": {"method": "r²SCAN+rVV10", "program": "dft", "energy_above_hull_meV_per_atom": 0, "magnetic_order": "none"}, "notes_on_the_results": {"notes": ["The remaining notes are on the crystal's structure and ground state.", "Learned potentials relaxed some other structures of this formula and put them higher, and DFT didn't calculate them, so one may still be lower."]}, "run_times": {"this_property": ["r²SCAN+rVV10 single point with band energies (8 atoms, 5×5×5 k-mesh, bands at 30 k-points): 23 s on 4 vCPUs (AMD EPYC).", "r²SCAN+rVV10 single point with band energies, 5 runs (8 atoms, 5×5×5 k-mesh): from 29 s (bands at 253 k-points) to 49 s (bands at 320 k-points) on 16 vCPUs, summing to 3.2 min.", "BoltzTraP2, band interpolation and Boltzmann transport (8 atoms, 5 bands, 647 irreducible k-points): 17 s on 4 vCPUs (AMD EPYC).", "Together these used 54 vCPU-minutes."]}}